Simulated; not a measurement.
{"formula": "Sr2Pt3Zn", "space_group": "P6_3/mmc", "property": "Bader charges", "method": {"name": "r²SCAN, with Bader's analysis of the density", "program": "our DFT code", "known_error": "In our tests on over 100 crystals, our DFT code's and VASP's mean charges of an element differed by 0.01 e in the median, and by about 0.3 e at most, in perchlorates, where our DFT code's match a calculation with all the electrons."}, "notes": ["A Bader charge is not an oxidation state: in a salt it's usually smaller, and in an alloy it also counts how the atoms share the space.", "Our own script averages the atoms' charges, and gives any maximum of the density on a bond between two like atoms of a non-metal or metalloid to those atoms.", "Electrons between the atoms, as in an electride, count as an atom's unless the density has a maximum there.", "The values leave out spin–orbit coupling."], "structure": {"cell": {"a": 5.682, "c": 8.574}, "sites": [["Sr", "4f", "1/3", "2/3", 0.0648], ["Pt", "6h", 0.8339, 0.6678, 0.25], ["Zn", "2a", 0, 0, 0]], "relaxed_in": "r²SCAN", "starting_structure": "a calculated one from the Alexandria database"}, "values": {"mean_charges_e": {"Sr": 1.33, "Pt": -0.99, "Zn": 0.3}, "mean_basin_volumes_Å3": {"Sr": 17.0, "Pt": 23.8, "Zn": 14.4}}, "ground_state": {"method": "r²SCAN", "program": "our DFT code", "energy_above_hull_meV_per_atom": 36, "magnetic_order": "none"}, "run_times": {"this_property": ["Our DFT code, r²SCAN single point with Bader charges (12 atoms, 486 k-points): 30 s on 4 vCPUs (Intel Xeon)."]}}